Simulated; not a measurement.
{"formula": "Ba2Ag3Te4", "space_group": "Cmce", "property": "relaxed structure and formation energy", "method": {"name": "r²SCAN+rVV10", "program": "dft"}, "notes": ["A learned potential took the relaxation's first steps, and DFT finished it. No distortion of lower symmetry was looked for, except any that an order of spins or orbitals brings, so the crystal may be unstable against one.", "The values with spin–orbit coupling rest on a further run, with no atom moved. All the others leave it out.", "The hull is built from a list of measured and predicted phases of these elements, in the same method. Most of those were relaxed by a learned potential and then loosely by DFT, which in a few left the potential's cell as it was.", "In our tests the cohesive energies of 22 transition metals missed by 0.4 eV per atom on average, and a compound carries its elements' errors in proportion.", "The states at the Fermi level are averaged over about 0.1 eV.", "A label such as Ag1 counts that element's sites, in the structure's order.", "The formation energy is relative to fcc Ag, bcc Ba and trigonal Te.", "Our list of phases has no other structure of this formula, so none was compared."], "structure": {"cell": {"a": 6.878, "b": 16.783, "c": 9.07}, "sites": [["Ag", "4a", 0, 0, 0], ["Ag", "8e", 0.25, 0.2119, 0.25], ["Ba", "8f", 0, 0.1203, 0.5683], ["Te", "8e", 0.25, 0.0439, 0.25], ["Te", "8f", 0, 0.1901, 0.9233]], "relaxed_in": "r²SCAN+rVV10", "before_relaxation": {"source": "a calculated one from the Alexandria database", "space_group": "Cmce", "cell": {"a": 6.953, "b": 17.046, "c": 9.181}, "sites": [["Ag", "4a", 0, 0, 0], ["Ag", "8e", 0.25, 0.212, 0.25], ["Ba", "8f", 0, 0.1211, 0.5686], ["Te", "8e", 0.25, 0.0445, 0.25], ["Te", "8f", 0, 0.1907, 0.9233]]}}, "values": {"formation_energy_eV_per_atom": -0.983, "energy_above_hull_meV_per_atom": 25, "cohesive_energy_eV_per_atom": 3.65, "band_gap_eV": 0.0, "states_at_fermi_level_per_eV_per_atom": 0.06, "unenhanced_sommerfeld_coefficient_mJ_per_K2_per_mol_of_atoms": 0.15, "density_g_per_cm3": 7.03, "volume_Å3_per_atom": 29.08, "magnetic_order": "none", "formation_energy_with_spin_orbit_eV_per_atom": -0.977, "band_gap_with_spin_orbit_eV": 0.0, "states_at_fermi_level_with_spin_orbit_per_eV_per_atom": 0.07, "dimensions_of_bonding": 3, "is_polar": false, "nearest_neighbours_Å": {"Ag–Te": 2.82, "Ba–Te": 3.43}, "neighbours": {"Ag1": "6 Te (4 at 2.94 and 2 at 3.27 Å) [AgTe₆ octahedron, uneven bonds, angles 72 to 108°]", "Ag2": "5 Te (1 at 2.82, 2 at 2.85 and 2 at 3.45 Å) and 2 Ag at 3.44 Å [distorted AgTe₅ trigonal bipyramid]", "Ba": "8 Te at 3.43 to 3.64 Å", "Te1": "3 Ag (1 at 2.82 and 2 at 2.94 Å) and 4 Ba (2 at 3.60 and 2 at 3.64 Å)", "Te2": "5 Ag (2 at 2.85, 1 at 3.27 and 2 at 3.45 Å, the nearest two 74° apart) and 4 Ba (1 at 3.43, 1 at 3.44 and 2 at 3.63 Å)"}, "shortest_distances_of_other_pairs_Å": {"Ag–Ba": 3.69}, "lowest_mixture_of_other_formulas": [{"formula": "BaAg2Te2", "space_group": "Pnma", "share_of_atoms": 0.694, "formation_energy_eV_per_atom": -0.917, "structure_is_from": "the Materials Project"}, {"formula": "Ba3Ag2Te6", "space_group": "Imm2", "share_of_atoms": 0.306, "formation_energy_eV_per_atom": -1.217, "structure_is_from": "our own calculations"}], "energy_above_that_mixture_meV_per_atom": 25}, "notes_on_the_results": {"notes": ["Through its 6 Te, Ag1 shares faces with 6 Ba, edges with 4 Ag and 2 Ba, and corners with 8 Ag (Ag–Te–Ag 133 to 151°) and 2 Ba. Through its 5 Te, Ag2 shares faces with 4 Ba, edges with 6 Ag, and corners with 6 Ag (Ag–Te–Ag 133 to 136°) and 8 Ba. Through its 8 Te, Ba shares faces with 7 Ag and 3 Ba, edges with 1 Ag and 2 Ba, and corners with 9 Ag and 10 Ba.", "The relaxed crystal is itself among the listed phases, one from Alexandria.", "No lower state came from starting with parallel spins."], "on_the_method": {"known_error": "On compounds with a large volume per atom in our tests, it missed measured formation enthalpies by 0.06 eV per atom and volumes by 1.7% on average. Its competing phases and elements may have used any of our builds. Put on one zero, their energies agreed within 0.13 meV per atom in nine of ten, but about one magnetic run in fifty ended in another state."}}, "run_times": {"relaxation_and_ground_state": ["The learned potential PET-MAD, first guess at the structure, which DFT may not use (18 atoms): 12 s on 4 vCPUs (AMD EPYC).", "r²SCAN+rVV10 single point, 5 runs (18 atoms): from 28 s (72 k-points, light settings) to 90 s (72 k-points, spin-polarised, light settings) on 4 vCPUs, summing to 4.0 min.", "r²SCAN+rVV10 relaxation, 2 runs (18 atoms): 67 s (162 k-points, 4 steps) and 2.1 min (80 k-points, 5 steps) on 4 vCPUs.", "r²SCAN+rVV10 single point with band energies (18 atoms, 96 k-points, bands at 83 k-points): 1.8 min on 4 vCPUs (Intel Xeon 6975P-C).", "r²SCAN+rVV10 single point with density of states (18 atoms, 48 k-points, 384-point k-mesh for the density of states): 28 s on 16 vCPUs (AMD EPYC).", "r²SCAN+rVV10+SOC single point with density of states (18 atoms, 48 k-points, 384-point k-mesh for the density of states): 59 s on 16 vCPUs (Intel Xeon 6975P-C).", "Together these used 60 vCPU-minutes."]}}